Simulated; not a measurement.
{"formula": "InAlP2S8", "space_group": "P222", "property": "Bader charges", "method": {"name": "r²SCAN+rVV10, with Bader's analysis of the density", "program": "our DFT code", "known_error": "In our tests on over 100 crystals, our DFT code's and VASP's mean charges of an element differed by 0.01 e in the median, and by about 0.3 e at most, in perchlorates, where our DFT code's match a calculation with all the electrons."}, "notes": ["Sites are numbered by element in the order of the structure's list, and are given only where an element's atoms differ by 0.05 e or more.", "A Bader charge is not an oxidation state: in a salt it's usually smaller, and in an alloy it also counts how the atoms share the space.", "Our own script averages the atoms' charges, and gives any maximum of the density on a bond between two like atoms of a non-metal or metalloid to those atoms.", "The remaining notes are on the crystal's structure and ground state.", "The gap in r²SCAN+rVV10 is typically 20 to 30% too narrow, by our tests."], "values": {"mean_charges_e": {"In": 1.36, "Al": 2.36, "P": 1.45, "S": -0.83}, "charges_of_unlike_sites_e": {"P1": 1.42, "P2": 1.47, "S1": -0.7, "S2": -0.96}, "mean_basin_volumes_Å3": {"In": 20.4, "Al": 5.2, "P": 10.8, "S": 33.8}}, "structure": {"cell": {"a": 5.658, "b": 6.095, "c": 9.413}, "sites": [["In", "1a", 0, 0, 0], ["Al", "1g", 0, 0.5, 0.5], ["P", "1c", 0, 0.5, 0], ["P", "1h", 0.5, 0.5, 0.5], ["S", "4u", 0.2125, 0.2977, 0.122], ["S", "4u", 0.276, 0.3012, 0.6146]], "relaxed_in": "r²SCAN+rVV10", "starting_structure": "a calculated one, made by putting other elements into a structure from the Materials Project or the Crystallography Open Database and relaxing it with the learned potential PET-OMat"}, "ground_state": {"method": "r²SCAN+rVV10", "program": "our DFT code", "energy_above_hull_meV_per_atom": 67, "magnetic_order": "none"}, "notes_on_the_results": {"notes": ["The basins leave out 2% of the cell, where the density is under 0.001 electrons per bohr³."]}, "run_times": {"this_property": ["Our DFT code, r²SCAN+rVV10 single point with Bader charges (12 atoms, 120 k-points): 25 s on 4 vCPUs (AMD EPYC)."]}}